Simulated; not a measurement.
{"formula": "MoO3", "space_group": "Pna2_1", "property": "point defect", "of": {"defect": "interstitial Li"}, "method": {"name": "r²SCAN supercell at one k-point, searched from several starting structures in PBEsol, corrected for its size, and set against HSE06's band edges", "program": "VASP 6.6.1, with our DFT code for the band edges and the permittivity, and pydefect 0.10.1 for the correction"}, "notes": ["Charges from +1 to −1 were calculated, in a supercell of 64 atoms whose images lie 10.6 Å apart. There, at one mean-value k-point, away from Γ, VASP relaxed eight defect structures with PBEsol, and then, with r²SCAN, the best at each charge that the defect held. A relaxation stops, often at its first step in the second functional, once it is predicted to gain under 4 meV more in the first or 8 meV in the second, and that gain is counted. One that runs out of steps may have up to 50 meV left. The size correction (after Kumagai and Oba) uses a static permittivity of 10 to 125 by axis.", "Only its likeliest places were calculated, so a lower one may have been missed. Only the nearest neighbours are listed, so longer bonds may be left out. In such a compound of Mo, HSE06's gap may be too wide as well as too narrow, and the levels' depths err with it. The edges' error also passes into the formation energies of charged states, and of those with a shallow or localised carrier.", "The remaining notes are on the crystal's structure and ground state.", "The gap in r²SCAN is typically 20 to 30% too narrow, by our tests."], "values": {"host_band_gap_eV": 3.08, "stable_charges": [1, 0], "transition_levels": [{"charges": "+1/0", "above_valence_band_eV": 3.06, "below_conduction_band_eV": 0.02, "kind": "shallow donor"}], "formation_energy_with_fermi_level_at_valence_band_top_eV": {"+1": -2.06, "0": 1.0}, "formation_energy_with_fermi_level_in_mid_gap_eV": -0.52, "growth_for_these_energies": {"favours_the_defect": "most", "chemical_potentials_from_elements_at_0_K_eV": {"Li": -3.38}, "in_equilibrium_with": ["solid Mo₉O₂₆ from the Materials Project", "solid Li₂MoO₄ from the Materials Project"]}}, "structure": {"cell": {"a": 5.587, "b": 5.423, "c": 7.163}, "sites": [["Mo", "4a", 0.0834, 0.006, 0], ["O", "4a", 0.0083, 0.9309, 0.2479], ["O", "4a", 0.1987, 0.2867, 0.4594], ["O", "4a", 0.2488, 0.271, 0.0362]], "relaxed_in": "r²SCAN", "starting_structure": "a calculated one from the Materials Project"}, "ground_state": {"method": "r²SCAN", "program": "our DFT code", "energy_above_hull_meV_per_atom": 0, "magnetic_order": "none"}, "notes_on_the_results": {"notes": ["Aligned by the mean electrostatic potential, HSE06's valence-band top lies 0.65 eV below r²SCAN's, and its conduction-band bottom 0.24 eV above r²SCAN's, whose gap is 2.19 eV with the supercell's settings. Unless it is said below, a deep level stays put while those edges move, so its depth changes by that edge's shift.", "The level (+1/0) is shallow: no deeper state of its electron was found by a search that began in PBEsol, and a hydrogen-like model with a calculated band mass of 0.61 free-electron masses binds it by roughly 0.016 eV.", "At a charge of +1, it has 3 O at 1.88 to 2.19 Å.", "From its element at 0 K, whatever else that would form, it costs 3.38 eV less.", "O₂ is taken as no richer than at 1000 K and 1 bar, and all else is at 0 K. With the Fermi level less than 2.06 eV above the valence-band top its energy is below zero, so it would form until it had pushed the Fermi level back.", "The remaining notes are on the crystal's structure and ground state.", "The crystal's relaxation began in space group Pc with 16 atoms in the primitive cell, and ended within 0.03 Å of the higher symmetry of space group Pna2_1."], "on_the_method": {"known_error": "This sort of defect wasn't checked systematically, but donors' levels deeper than 0.1 eV were 0.4 eV from measured ones on average, and anion vacancies' 0.6 eV; formation energies were 0.5 eV off for Schottky and Frenkel pairs, nearly all in halides, and a like calculation of neutral oxygen vacancies was 0.8 eV off."}}, "run_times": {"this_property": ["Our DFT code, r²SCAN single point (16 atoms, 48 k-points): 7 s on 4 vCPUs (AMD EPYC).", "Our DFT code, HSE06 single point with band energies (16 atoms, 54 k-points, bands at 3 k-points): 83 s on 16 vCPUs (AMD EPYC).", "Our DFT code, r²SCAN single point with band energies (16 atoms, 96 k-points, bands at 4 k-points): 16 s on 4 vCPUs (AMD EPYC).", "Our DFT code, r²SCAN DFPT Γ-point phonons, permittivity and Born charges with their ground state (16 atoms, 72 k-points, further k-points of its own for the field's response): 53 s on 16 vCPUs (AMD EPYC).", "Our DFT code, r²SCAN DFPT Γ-point phonons with their ground state (16 atoms, 280 k-points): 2.0 min on 16 vCPUs (AMD EPYC).", "pydefect, finite-size charge corrections, 13 runs: 2 to 3 s each on 4 vCPUs (AMD EPYC), summing to 36 s.", "Its runs, timed or not, include those on the perfect crystal, and any on an element, but not those behind its hull of competing phases."]}}